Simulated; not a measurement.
{"formula": "C2F4", "space_group": "P2_1/c", "property": "relaxed structure and formation energy", "method": {"name": "r²SCAN+rVV10", "program": "dft", "known_error": "On crystals of molecules or chains in our tests, it missed measured formation enthalpies by 0.07 eV per atom and volumes by 3% on average; but in 131 F-rich crystals, r²SCAN+rVV10, mostly without a U, made every volume smaller than the measured one, by 6% on average."}, "notes": ["The hull is built from a list of measured and predicted phases of these elements, in the same method. Most of those were relaxed by a learned potential and then loosely by DFT, which in a few left the potential's cell as it was.", "The cohesive energy is relative to free atoms, and not to free molecules.", "A label such as F1 counts that element's sites, in the structure's order.", "The formation energy is relative to graphite and F₂ molecules.", "In a crystal of molecules, the gap in r²SCAN+rVV10 was typically 35 to 45% narrower than by G₀W₀ in our tests."], "values": {"formation_energy_eV_per_atom": -1.268, "energy_above_hull_meV_per_atom": 428, "cohesive_energy_eV_per_atom": 4.43, "band_gap_eV": 5.47, "gap_is_direct": true, "least_direct_gap_eV": 5.47, "density_g_per_cm3": 2.38, "volume_Å3_per_atom": 11.65, "magnetic_order": "none", "dimensions_of_bonding": 0, "is_polar": false, "nearest_neighbours_Å": {"C–F": 1.32}, "neighbours": {"C": "2 F at 1.32 Å and 1 C at 1.32 Å", "F1": "1 C at 1.32 Å", "F2": "1 C at 1.32 Å"}, "lowest_mixture_of_other_formulas": [{"formula": "CF4", "space_group": "C2/c", "share_of_atoms": 0.833, "formation_energy_eV_per_atom": -2.036, "structure_is_from": "the Materials Project"}, {"formula": "C", "share_of_atoms": 0.167}], "energy_above_that_mixture_meV_per_atom": 428}, "structure": {"cell": {"a": 4.345, "b": 5.9, "c": 6.163, "beta": 117.75}, "sites": [["C", "4e", 0.1196, 0.0299, 0.1107], ["F", "4e", 0.0987, 0.5178, 0.8121], ["F", "4e", 0.4017, 0.1445, 0.1523]], "relaxed_in": "r²SCAN+rVV10", "before_relaxation": {"source": "a calculated one from the Materials Cloud three-dimensional crystals database, as copied in the data set Massive Atomic Diversity", "space_group": "P2_1/c", "cell": {"a": 4.83, "b": 6.506, "c": 6.853, "beta": 119.57}, "sites": [["C", "4e", 0.1111, 0.0258, 0.1033], ["F", "4e", 0.0945, 0.5225, 0.7852], ["F", "4e", 0.3708, 0.1309, 0.1476]]}}, "notes_on_the_results": {"notes": ["DFT reaches this structure both by itself and after a learned potential has taken the relaxation's first steps. No distortion of lower symmetry was looked for, except any that an order of spins or orbitals brings, so the crystal may be unstable against one.", "The strongest bonds, judged by their lengths, form separate C₂F₄ groups, and the shortest contact between those is F–F at 2.83 Å.", "Another structure of this formula, one from the Materials Project in space group P-1, made of separate C₃F₆ molecules, lies 155 meV per atom below the crystal. That structure has a formation energy of −1.423 eV per atom and 11.8 Å³ per atom, and is listed with 18 atoms in its primitive cell. On its own mesh of k-points, that structure's gap is 5.4 eV in r²SCAN+rVV10. The Materials Project or the COD lists a sample in that space group.", "No moments survive from a start with parallel spins.", "The band gap is direct, at Γ."]}, "run_times": {"relaxation_and_ground_state": ["r²SCAN+rVV10 single point, 2 runs (12 atoms, spin-polarised): 22 s (60 k-points) and 24 s (48 k-points) on 4 vCPUs (Intel Xeon).", "r²SCAN+rVV10 relaxation, 2 runs (12 atoms): 7 s (280 k-points, 2 steps) and 78 s (60 k-points, 22 steps) on 16 vCPUs (AMD EPYC).", "r²SCAN+rVV10 relaxation, 2 runs (12 atoms): 16 s (48 k-points, 2 steps) and 46 s (36 k-points, 8 steps) on 4 vCPUs (Intel Xeon).", "r²SCAN+rVV10 single point with band energies (12 atoms, 72 k-points, bands at 126 k-points): 6 s on 16 vCPUs (Intel Xeon).", "r²SCAN+rVV10 single point with band energies (12 atoms, 72 k-points, bands at 5 k-points): 12 s on 4 vCPUs (Intel Xeon).", "Together these used 32 vCPU-minutes."]}}